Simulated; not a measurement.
{"property": "adsorption energy", "adsorbate": "thiophene", "adsorbate_name": "thiophene", "adsorbate_formula": "C4H4S", "surface": "bare α-Al₂O₃(0001)", "series": ["Adsorption of aromatic rings on bare α-Al₂O₃(0001), changing the ring", "Adsorption of thiophene on bare oxides, changing the oxide", "Adsorption of thiophene on α-Al₂O₃(0001), changing how the surface is ended"], "definition": "The energy of the slab with one adsorbate, less those of the relaxed clean slab and the free adsorbate, so that a negative one means binding. It has no zero-point, thermal or spin–orbit term.", "method": "Plane-wave PAW DFT, with a dipole correction and Gaussian smearing of 0.01 eV, extrapolated to none. r²SCAN+rVV10 relaxed the slabs at a cutoff of 570 eV with the Γ point. rev-vdW-DF2, RPBE-D3, HSE06-D3 and ωB97M-V are self-consistent single points on those structures, at 510 eV (570 for ωB97M-V). D3 is the dftd3 library's, with zero damping for RPBE and Becke–Johnson damping for HSE06. The free adsorbate is in a box, at Γ, relaxed from a conformer that the learned potential OrbMol chose. The DFT code's cutoffs are the middle of a smooth edge, and its single points have its search for lower electronic states. The slab's runs have no spin, and that with the adsorbate was tested for a magnetic state.", "slab": "The slab was cut from the bulk crystal, with 4 Al–O₃–Al layers, of which the lowest is held. Its back is bare and relaxed. Its cell has 56 Al and 84 O, and one adsorbate on one side, which is 0.73 per nm².", "search": "The learned potential PET-MAD with D3 and another learned potential proposed poses from 240 starts and 64 further moves. DFT took a few steps in 10 trials, and went on to relax 4. The search was for the whole molecule, and didn't look for its reactions, whose products may lie much lower. Starts were put in contact, so a barrier may lie between the gas and a structure here.", "known_errors": "Against 25 measured energies of small molecules on bare MgO, TiO₂ and ZnO, r²SCAN+rVV10 passed our check. It missed them by 0.12 eV on average (20% of their mean), always binding too strongly, and changes between like cases by 0.08 eV (23%). The other methods' errors in the energies were 9% in rev-vdW-DF2, 17% in RPBE-D3, 24% in HSE06-D3 and 19% in ωB97M-V. None of those adsorbates had S, so this case counts as unchecked. In 76 adsorptions of molecules on silicon and, less often, its oxide and nitride, mostly weak ones, the mean differences from our values corrected to CCSD(T) were 8% (0.05 eV) for r²SCAN+rVV10, 10% for rev-vdW-DF2, 12% for ωB97M-V, 15% for RPBE-D3 and 17% for HSE06-D3. In 70 random cases, two searches that were at least as thorough as this one differed by over 0.05 eV in five (by up to 1.2 eV, or about 50%), and in a sixth only one of them found a minimum with the molecule whole. So a lower structure is missed in a few per cent or more. In 25 cases, 1.3 to 2 times the area moved the energy by 0.02 eV on average (1%), and 0.19 at most. In 27 cases on nine crystalline faces, a slab half as thick again moved it by 0.01 eV on average (1%) and 0.08 at most, but on rutile TiO₂(110) the thickness moved it by up to 0.3 eV (12%).", "adsorption_energy_eV": {"r²SCAN+rVV10": -1.07, "rev-vdW-DF2": -0.94, "RPBE-D3": -0.96, "HSE06-D3": -1.22, "ωB97M-V": -1.11}, "agreement": "The 5 functionals agree on the sign. They span 0.28 eV, or 26% of r²SCAN+rVV10's value.", "log10_of_the_desorption_rate_per_s": {"about": "Only an estimate, which takes the binding energy for the barrier. Its prefactor of 1e16 per second is assumed, and could be off by two or three powers of ten. Each 0.1 eV of error in the energy is about another, and r²SCAN+rVV10 mostly binds too strongly, so the true rate is probably higher, and may lie outside the range. A reaction may come first.", "150 °C": {"r²SCAN+rVV10": 3, "range_over_the_functionals": [1, 5]}, "300 °C": {"r²SCAN+rVV10": 7, "range_over_the_functionals": [5, 8]}}, "in_r²SCAN+rVV10": {"geometry": {"about": "A bond here is a distance within 0.4 Å of the sum of two covalent radii, or 0.3 Å with H.", "binding": "1 of its C is bonded to 1 Al of the surface.", "bonds_to_the_surface": {"adsorbate C (which had bonds to 2 C and 1 H) to surface Al (which had bonds to 3 O)": {"ang": [2.26], "bond_index_ICOBI": [0.21]}}, "height_of_its_lowest_C_over_the_outermost_Al_and_O_ang": 2.64, "its_most_changed_bonds_free_and_adsorbed_ang": {"C–C": [[1.368, 1.388], [1.417, 1.427], [1.368, 1.364]], "S–C": [[1.709, 1.696], [1.709, 1.71]]}, "angles_free_and_adsorbed_deg": {"at its bonded C": [[112.5, 123.3, 124.2], [112.2, 123.2, 124.3]]}, "largest_move_in_the_slab_but_for_H_ang": {"Al": 0.29}, "shortest_distance_to_its_periodic_images_ang": 8.31}, "parts_of_the_energy_eV": {"straining_the_slab": 0.27, "straining_the_adsorbate": 0.03, "joining_the_two_in_those_shapes": -1.37}, "rVV10's_term_within_the_whole_eV": -0.34, "bader_charges_e": {"net_on_the_adsorbate's_atoms": 0.03, "at_its_closest_bonds_before_and_after": {"adsorbate C (which had bonds to 2 C and 1 H)": [0.01, -0.26], "surface Al (which had bonds to 3 O)": [2.55, 2.55]}}, "dipole_of_the_free_adsorbate_debye": 0.51, "shift_of_the_vacuum_level_on_adsorption_eV": -0.44, "other_relaxed_structures": [{"binding": "Its S is bonded to 1 Al of the surface.", "closest_bonds": ["adsorbate S (which had bonds to 2 C) to surface Al (which had bonds to 3 O), 2.46 Å"], "energy_from_the_same_zero_eV": -0.95}], "structure": {"about": "In Å, from the slab's nearest atom, with z along the outward normal.", "cell_ang": [[12.576, 0.0, 0.0], [-6.288, 10.891, 0.0], [0.0, 0.0, 28.0]], "adsorbate": ["C 0.12 -0.22 2.24", "C 1.14 0.74 2.50", "C 0.64 1.97 2.78", "S -1.07 1.99 2.71", "C -1.15 0.34 2.33", "H 0.29 -1.28 2.10", "H 2.20 0.51 2.44", "H 1.18 2.89 2.96", "H -2.10 -0.14 2.14"], "nearest_atoms_of_the_slab": ["Al 0.00 0.00 0.00", "O -1.27 -1.05 -0.45", "O -2.91 0.96 -0.41", "O 1.54 -0.59 -0.45", "O 0.62 -3.01 -0.41", "O -0.27 1.63 -0.46", "O 2.29 2.04 -0.42", "O -3.86 -1.45 -0.42", "O 4.20 0.10 -0.43", "O 0.68 4.06 -0.42", "O -2.19 3.58 -0.43", "Al 2.67 0.51 -1.29", "Al -2.67 -0.52 -1.57", "Al -0.89 -2.58 -1.29", "Al -4.49 1.55 -0.37"]}}, "orbital_levels_from_the_vacuum_eV": {"about": "A thin slab's edges differ from a thick crystal's, and may be those of either face. An empty level within 1.2 eV of the vacuum is left out.", "r²SCAN+rVV10": {"clean_slab_over_the_whole_zone": {"highest_filled": -6.63, "lowest_empty": -1.29}, "free_adsorbate": {"highest_filled": -6.04}, "with_the_adsorbate_on_the_mesh": {"highest_filled": -6.16, "lowest_empty": -2.04, "shares_of_those_on_the_adsorbate": [0.02, 0.93]}}, "HSE06": {"clean_slab_over_the_whole_zone": {"highest_filled": -7.37}, "free_adsorbate": {"highest_filled": -6.53}, "with_the_adsorbate_on_the_mesh": {"highest_filled": -6.91, "lowest_empty": -1.67, "shares_of_those_on_the_adsorbate": [0.1, 0.92]}}}, "runs_below": "They are those on the slab with its adsorbate, and any that ran out of memory. The references' had like inputs, and are left out with their warnings. The first steps were stopped after six on purpose, which the DFT code can call a failure.", "run_times": ["relaxations with a learned potential, and not DFT (149 atoms): 17 s on one shared H100.", "search for poses with the learned potential PET-MAD-S 1.6.0 and D3 (149 atoms): 1,498 s on 16 vCPUs (AMD EPYC).", "r²SCAN+rVV10 first steps from several poses in the DFT code, 3 runs (149 atoms): 181 to 321 s each on 8 vCPUs (AMD EPYC).", "r²SCAN+rVV10 relaxation, 4 runs (149 atoms): 41 to 318 s each on 8 vCPUs (AMD EPYC).", "r²SCAN+rVV10 single point, 3 runs (149 atoms): 200 to 276 s each on 8 vCPUs (AMD EPYC).", "rev-vdW-DF2 and RPBE single points (149 atoms): 52 s on 8 vCPUs (AMD EPYC).", "HSE06 single point (149 atoms): 15 s on one H200.", "ωB97M-V single point (149 atoms): 27 s on one H200."]}